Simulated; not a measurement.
{"formula": "C17H13NO4", "space_group": "P2_1", "property": "relaxed structure and formation energy", "method": {"name": "r²SCAN+rVV10", "program": "dft", "known_error": "On molecular and organic crystals with hydrogen in our tests, none with a Hubbard U, it put 14 formation energies 0.1 eV per atom below their measured enthalpies, and made volumes 5% too small, on average. Its competing phases and elements may have used any of our builds. Put on one zero, their energies agreed within 0.13 meV per atom in nine of ten, but about one magnetic run in fifty ended in another state."}, "notes": ["The hull is built from a list of measured and predicted phases of these elements, in the same method. Most of those were relaxed by a learned potential and then loosely by DFT, which in a few left the potential's cell as it was.", "The formation energy leaves out zero-point energy, which matters with so much hydrogen, and in our tests those of compounds rich in N–H bonds lay 0.06 to 0.19 eV per atom below their measured enthalpies.", "The cohesive energy is relative to free atoms, and not to free molecules.", "An organic compound can lie far above the hull and still keep, since its bonds change only over high barriers.", "The groups are judged by their atoms' distances, and leave out bonds to metals.", "A label such as C1 counts that element's sites, in the structure's order.", "The formation energy is relative to graphite, H₂ molecules, O₂ molecules and N₂ molecules.", "Our list of phases has no other structure of this formula, so none was compared.", "In a crystal of molecules, the gap in r²SCAN+rVV10 was typically 35 to 45% narrower than by G₀W₀ in our tests."], "values": {"formation_energy_eV_per_atom": -0.238, "energy_above_hull_meV_per_atom": 190, "cohesive_energy_eV_per_atom": 5.31, "band_gap_eV": 2.88, "gap_is_direct": false, "least_direct_gap_eV": 2.93, "density_g_per_cm3": 1.49, "volume_Å3_per_atom": 9.37, "magnetic_order": "none", "covalent_groups_of_non_metals_per_formula_unit": {"C13H10N": 1, "C4H3O4": 1}, "dimensions_of_bonding": 0, "is_polar": true, "nearest_neighbours_Å": {"H–O": 1.06, "H–N": 1.07, "C–H": 1.08, "C–O": 1.23, "C–N": 1.31, "C–C": 1.34}, "neighbours": {"C1, C2, C4, C5, C7, C9, C10, C11, C13 and C15": "1 H at 1.08 to 1.09 Å and 2 C at 1.34 to 1.49 Å (C–C–C 119 to 131°)", "C3 and C17": "2 O at 1.23 to 1.31 Å (122 to 123° apart) and 1 C at 1.49 Å", "C6, C8 and C12": "3 C at 1.40 to 1.44 Å", "C14": "1 N at 1.38 Å and 2 C at 1.40 and 1.41 Å", "C16": "1 H at 1.08 Å, 1 N at 1.31 Å and 1 C at 1.41 Å (N–C–C 122°)", "H1, H2, H3, H4, H5, H7, H8, H9, H11, H12 and H13": "1 C at 1.08 to 1.09 Å", "H6": "2 O at 1.06 and 1.37 Å (176° apart)", "H10": "1 N at 1.07 Å, facing 1 O at 1.57 Å (N–H···O 176°)", "O1": "1 C at 1.27 Å and 1 H at 1.37 Å", "O2 and O4": "1 C at 1.23 to 1.26 Å", "O3": "1 H at 1.06 Å and 1 C at 1.31 Å", "N": "1 H at 1.07 Å and 2 C at 1.31 and 1.38 Å (C–N–C 123°)"}, "lowest_mixture_of_other_formulas": [{"formula": "C", "share_of_atoms": 0.471}, {"formula": "H2O", "space_group": "R-3", "share_of_atoms": 0.257, "formation_energy_eV_per_atom": -1.067, "structure_is_from": "the Materials Project"}, {"formula": "NH3·H2O", "space_group": "Pbca", "share_of_atoms": 0.2, "formation_energy_eV_per_atom": -0.675}, {"formula": "CH4", "space_group": "I-43m", "share_of_atoms": 0.071, "formation_energy_eV_per_atom": -0.258, "structure_is_from": "the Materials Project"}], "energy_above_that_mixture_meV_per_atom": 190}, "structure": {"cell": {"a": 5.729, "b": 7.771, "c": 14.773, "beta": 93.73}, "sites": [["C", "2a", 0.0329, 0, 0.108], ["C", "2a", 0.0358, 0.0113, 0.0147], ["C", "2a", 0.0462, 0.4709, 0.3114], ["C", "2a", 0.0524, 0.9917, 0.3118], ["C", "2a", 0.075, 0.9914, 0.4054], ["C", "2a", 0.2122, 0.0763, 0.1636], ["C", "2a", 0.2163, 0.0962, 0.973], ["C", "2a", 0.2214, 0.0724, 0.2615], ["C", "2a", 0.2465, 0.5667, 0.3571], ["C", "2a", 0.2647, 0.072, 0.4526], ["C", "2a", 0.3961, 0.1702, 0.0256], ["C", "2a", 0.395, 0.1618, 0.1208], ["C", "2a", 0.4153, 0.6588, 0.3212], ["C", "2a", 0.4109, 0.1536, 0.3103], ["C", "2a", 0.4323, 0.1541, 0.4054], ["C", "2a", 0.4246, 0.7409, 0.8248], ["C", "2a", 0.4616, 0.6951, 0.225], ["H", "2a", 0.0533, 0.4252, 0.5564], ["H", "2a", 0.0947, 0.4262, 0.7227], ["H", "2a", 0.1054, 0.4531, 0.0271], ["H", "2a", 0.1082, 0.4313, 0.8625], ["H", "2a", 0.2132, 0.1057, 0.8998], ["H", "2a", 0.1985, 0.547, 0.1862], ["H", "2a", 0.2462, 0.5618, 0.4305], ["H", "2a", 0.277, 0.067, 0.5259], ["H", "2a", 0.2821, 0.8101, 0.8531], ["H", "2a", 0.2843, 0.8032, 0.6971], ["H", "2a", 0.4193, 0.7194, 0.5605], ["H", "2a", 0.4624, 0.7355, 1.0056], ["H", "2a", 0.5409, 0.7243, 0.3674], ["O", "2a", 0.0269, 0.4557, 0.2256], ["O", "2a", 0.0973, 0.9078, 0.6371], ["O", "2a", 0.333, 0.6222, 0.1595], ["O", "2a", 0.3786, 0.2935, 0.7905], ["N", "2a", 0.4205, 0.7362, 0.7361]], "relaxed_in": "r²SCAN+rVV10", "before_relaxation": {"source": "a measured one from the Crystallography Open Database", "space_group": "P2_1", "cell": {"a": 5.712, "b": 8.131, "c": 14.943, "beta": 93.42}, "sites": [["C", "2a", 0.0345, 0, 0.1105], ["C", "2a", 0.0368, 0.0106, 0.0187], ["C", "2a", 0.0382, 0.4713, 0.3088], ["C", "2a", 0.0528, 0.9935, 0.3131], ["C", "2a", 0.0749, 0.9939, 0.4054], ["C", "2a", 0.2113, 0.0768, 0.1654], ["C", "2a", 0.2152, 0.0952, 0.9769], ["C", "2a", 0.2202, 0.0734, 0.2627], ["C", "2a", 0.2304, 0.57, 0.3551], ["C", "2a", 0.262, 0.0741, 0.4512], ["C", "2a", 0.3913, 0.1686, 0.028], ["C", "2a", 0.3915, 0.1619, 0.1225], ["C", "2a", 0.3995, 0.6602, 0.3217], ["C", "2a", 0.407, 0.1546, 0.3105], ["C", "2a", 0.4271, 0.155, 0.405], ["C", "2a", 0.4294, 0.741, 0.8234], ["C", "2a", 0.4594, 0.6913, 0.2267], ["H", "2a", 0.0328, 0.4373, 0.5624], ["H", "2a", 0.0741, 0.4407, 0.7172], ["H", "2a", 0.0809, 0.4593, 0.016], ["H", "2a", 0.084, 0.4427, 0.8636], ["H", "2a", 0.2112, 0.1009, 0.9142], ["H", "2a", 0.2206, 0.5624, 0.1767], ["H", "2a", 0.2287, 0.5668, 0.4173], ["H", "2a", 0.2759, 0.071, 0.5141], ["H", "2a", 0.3073, 0.7961, 0.8493], ["H", "2a", 0.3113, 0.7872, 0.7062], ["H", "2a", 0.4462, 0.7122, 0.5658], ["H", "2a", 0.4879, 0.7225, 0.9997], ["H", "2a", 0.4969, 0.7161, 0.3645], ["O", "2a", 0.0295, 0.4525, 0.2245], ["O", "2a", 0.1063, 0.9081, 0.6416], ["O", "2a", 0.3393, 0.6168, 0.161], ["O", "2a", 0.3812, 0.2846, 0.7874], ["N", "2a", 0.4255, 0.7368, 0.736]]}}, "measured": ["Measured at 173 K: a = 5.712 Å, b = 8.131 Å, c = 14.943 Å and β = 93.42° (Orola et al., Crystal Growth & Design, 2011; COD 4500979). The relaxed volume is 5.3% smaller. In the measured cell, the relaxed fractional coordinates put every atom but H within 0.10 Å of its measured place, and every H within 0.26 Å. A measured place of H is often rough, above all where it was found with X-rays, which hardly see H and put it too near the atom that it is bonded to."], "notes_on_the_results": {"notes": ["DFT reaches this structure both by itself and after a learned potential has taken the relaxation's first steps. No distortion of lower symmetry was looked for, except any that an order of spins or orbitals brings, so the crystal may be unstable against one.", "Its volume ends 5% smaller than in the measured structure from which it began. The calculation leaves out thermal and zero-point expansion.", "The strongest bonds, judged by their lengths, form separate C₁₃H₁₀N and C₄H₃O₄ groups, and the shortest contact between those is H–O at 1.57 Å. Between atoms other than H it is O–N at 2.64 Å.", "No moments survive from a start with parallel spins.", "The band gap is indirect, from the zone-boundary point k = (0.5, 0, 0) to a point near k = (0, 0.42, 0). The least direct gap lies at a point near k = (0.01, 0.35, 0.39). Here k is in the reciprocal axes of the conventional cell."]}, "run_times": {"relaxation_and_ground_state": ["The learned potential PET-MAD, first guess at the structure, which DFT may not use (70 atoms): 49 s on 4 vCPUs (AMD EPYC).", "r²SCAN+rVV10 single point, 2 runs (70 atoms, 12 k-points, spin-polarised): 17 to 18 s each on 16 vCPUs (AMD EPYC).", "r²SCAN+rVV10 relaxation, 4 runs (70 atoms): from 24 s (12 k-points, 10 steps) to 56 s (12 k-points, 13 steps) on 16 vCPUs, summing to 2.4 min.", "r²SCAN+rVV10 single point with band energies, 2 runs (70 atoms, 16 k-points): 42 s (bands at 41 k-points) and 45 s (bands at 57 k-points) on 16 vCPUs.", "Together these used 74 vCPU-minutes."]}}